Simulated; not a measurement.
{"material": "amorphous Sb₉Te₅₄Se₃₇", "family": "infrared chalcogenide glasses", "design": {"base": "Te", "second": "Se", "second_percent": 37, "third": "Sb", "third_percent": 9, "fourth": null, "fourth_percent": 0}, "nominal_atomic_percent": {"Sb": 9.0, "Se": 37.0, "Te": 54.0}, "method": "One cell of this glass. A learned potential (a NEP) made a melt of about 99 atoms at 1400 K. The DFT code then cooled it on r²SCAN+rVV10's own forces, from 1200 to 300 K at 14 K/ps under 0.3 GPa, at Γ, with large-core PAW datasets, a cutoff of 300 eV, a smearing of 0.15 eV, steps of 10 fs and a loose convergence of the electrons. It then relaxed the atoms and the volume at 0 K, with its usual datasets. One cell's values scatter about the glass's. The load was chosen to bring six trial glasses near their measured densities when a learned potential cooled them. So fast a quench leaves more disorder than a real glass has, and the composition may really crystallise or unmix. The DFT code calculated the cells in r²SCAN+rVV10 at Γ, without spin. A cell counts as relaxed if no force is over 0.15 eV/Å. A learned potential proposes how the ions follow a strain or a field, and directions in which it slides are pinned. That can leave one cell's modulus a fifth too high. The moduli are Voigt's averages, an upper bound. Neighbours are counted within 0.4 Å of the sum of their covalent radii but not across four-membered rings, and their means are over the atoms. The mean bond length averages each kind of bond's median. The formation energy is from the elements' crystals, in the same build and at the same cutoff but on their own k-meshes, with no correction. The electrons' responses are plain r²SCAN's. ε∞ and the Born charges are by perturbation theory, on a shifted 2×2×2 mesh. The spectrum is the DFT code's, of independent electrons on a 2×2×2 mesh, with the empty bands raised by HSE06's shift. Tauc's line is fitted where α is 100,000 to 400,000 per cm. The index is at 1550 nm, from that spectrum alone. The index leaves out the defects' absorption, below the Tauc gap or under 0.25 eV in r²SCAN. From that cut up to the foot of the range of Tauc's fit, or to 0.2 eV above the cut if that is higher, ε₂ is capped by a curve of Tauc's form, (1 − cut/E)², which is scaled to meet the spectrum there, so that ε₂ falls to zero with no step. That shape is a choice. The cut, and the share of ε₂ that the cap keeps, are the whole glass's. A nearly gapless cell's index can be a fifth from the others'. In plain r²SCAN this cell's gap is 0.48 eV at Γ, but 0.26 eV on the spectrum's mesh, so a gap at Γ overstates its band gap.", "check_against_measurements": "None of these values has been checked against measurements.", "atoms_in_the_cell": {"Sb": 8, "Se": 36, "Te": 52}, "density_g_per_cm3": 5.365, "youngs_modulus_gpa": null, "mean_coordination": 2.229, "mean_bond_length_angstrom": 2.678, "formation_energy_ev_per_atom": 0.05, "static_dielectric_constant": 28.374, "refractive_index": 4.178, "tauc_gap_ev": null, "bulk_modulus_gpa": null, "shear_modulus_gpa": null, "electronic_dielectric_constant": 16.249, "hse06_gap_between_levels_at_gamma_ev": 0.685, "failures": [], "structure_relaxed_by_dft": {"cubic_cell_side_angstrom": 14.79, "positions_angstrom": {"Sb": [[11.587, 7.867, 14.735], [3.984, 12.928, 8.927], [11.408, 0.548, 5.027], [9.074, 3.772, 5.08], [11.007, 7.853, 7.497], [5.002, 1.363, 0.804], [4.531, 11.194, 1.866], [7.584, 0.366, 12.629]], "Se": [[6.503, 10.581, 3.995], [8.796, 7.687, 6.167], [10.055, 4.271, 7.469], [14.445, 7.717, 0.15], [8.913, 0.715, 5.863], [5.207, 3.434, 13.84], [12.222, 12.602, 7.867], [6.59, 11.276, 0.183], [5.4, 12.754, 6.744], [13.229, 2.082, 1.214], [13.947, 9.871, 7.321], [11.965, 5.47, 6.81], [6.5, 11.49, 9.695], [2.777, 2.471, 1.759], [12.541, 8.936, 5.65], [4.801, 13.588, 2.8], [11.316, 2.946, 4.07], [2.445, 8.829, 12.705], [3.836, 2.009, 5.678], [1.978, 5.491, 4.845], [14.237, 2.995, 6.207], [2.265, 14.778, 8.007], [7.925, 0.233, 0.438], [5.225, 14.089, 12.621], [11.046, 14.068, 2.737], [9.034, 8.673, 14.167], [8.889, 13.146, 11.624], [13.562, 5.617, 3.335], [10.592, 11.222, 8.837], [5.593, 7.796, 10.897], [13.671, 6.659, 9.419], [6.545, 2.252, 2.756], [2.991, 12.318, 14.686], [9.768, 2.551, 11.249], [10.097, 3.048, 13.512], [14.75, 6.664, 5.214]], "Te": [[9.294, 6.891, 10.528], [7.136, 7.601, 8.831], [3.308, 4.783, 10.911], [0.606, 0.999, 10.579], [7.125, 13.046, 3.931], [12.608, 9.893, 12.672], [4.078, 5.252, 0.583], [1.406, 10.271, 14.589], [14.288, 7.081, 11.954], [11.792, 12.061, 14.22], [9.815, 6.368, 3.975], [3.917, 8.991, 6.845], [7.372, 7.075, 1.956], [8.573, 12.457, 1.227], [12.01, 3.4, 10.117], [9.383, 9.944, 2.893], [0.317, 1.019, 4.754], [5.283, 7.719, 4.771], [6.313, 10.109, 11.74], [14.758, 13.372, 11.986], [13.5, 12.031, 4.029], [10.891, 1.109, 0.743], [9.876, 11.899, 5.001], [6.048, 3.928, 10.788], [8.46, 11.35, 7.309], [0.874, 10.24, 3.889], [11.849, 5.911, 12.545], [3.046, 7.141, 3.178], [14.658, 0.222, 0.177], [3.282, 11.425, 5.758], [0.412, 5.654, 1.425], [9.546, 9.407, 11.799], [13.813, 2.74, 12.076], [0.81, 12.569, 2.183], [4.963, 3.664, 4.121], [10.868, 5.283, 1.375], [2.875, 10.565, 10.82], [0.679, 7.908, 8.109], [5.718, 1.484, 7.349], [12.086, 9.794, 2.085], [11.903, 0.335, 8.734], [1.952, 1.824, 14.163], [0.759, 3.419, 8.316], [11.448, 13.586, 11.907], [5.413, 7.574, 14.749], [2.878, 5.348, 8.308], [6.484, 4.067, 8.115], [8.414, 4.999, 0.179], [0.411, 13.716, 6.531], [4.987, 0.461, 10.246], [0.378, 11.419, 10.07], [9.209, 0.367, 8.455]]}}, "notes_on_the_results": {"why_null": "Values of tauc_gap_ev that aren't known to be sound are left out. Values of youngs_modulus_gpa, bulk_modulus_gpa and shear_modulus_gpa that aren't known to be sound are left out."}, "run_times": ["melt and quench on a learned NEP in LAMMPS, and an anneal on PET-MAD-S 1.6, of which only 4 hot melts are used here, 6 runs (96 to 102 atoms): 978 to 1,250 s each on 4 vCPUs (AMD EPYC, Intel Xeon).", "r²SCAN+rVV10 dynamics in the DFT code, for one of a quench's four stages, 16 runs (96 to 102 atoms): 193 to 293 s each on one H100.", "r²SCAN+rVV10 relaxation, 4 runs (96 to 102 atoms): 129 to 900 s each on 8 vCPUs (AMD EPYC, Intel Xeon).", "r²SCAN optical spectrum and HSE06 levels in the DFT code, 4 runs (96 to 102 atoms): 143 to 382 s each on 16 vCPUs (AMD EPYC, Intel Xeon).", "r²SCAN+rVV10 elastic constants in the DFT code, with the ions' moves proposed by the learned potential PET-MAD-S 1.6, 4 runs (96 to 102 atoms): 275 to 472 s each on 16 vCPUs (AMD EPYC, Intel Xeon).", "r²SCAN response to a field in the DFT code, 2 runs (96 to 102 atoms): 33 to 35 s each on one H100.", "r²SCAN+rVV10 force constants in the DFT code, along moves proposed by the learned potential PET-MAD-S 1.6, 2 runs (96 to 102 atoms): 151 to 326 s each on 16 vCPUs (Intel Xeon)."]}